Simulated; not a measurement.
{"material": "amorphous SiO₂/largely crystalline HfO₂ with an oxide layer of 75% Sc and 25% La", "family": "dipole layers between amorphous silica and largely crystalline hafnia", "design": {"dopant": "La", "codopant": "Sc", "share": 75}, "added_cations_1e14_per_cm2": {"La": 1.81, "Sc": 5.44}, "method": "Learned potentials made this structure. NEP89 quenched the two films, and PET-MAD relaxed them, and then, with every mass set to 25 u, melted the middle of the stack at 5000 K, held it at 3200 K for 4.5 ps, cooled it to 1400 K in 9 ps and then to 100 K, and relaxed it. r²SCAN at 500 eV (PAW, Γ point, dipole correction) then relaxed it for up to 12 steps, towards 0.12 eV/Å. Atoms tagged 0 stayed where the potentials put them, and those tagged 2 moved as one body. The undoped stacks' and crystalline oxides' values were calculated beforehand in the DFT code, with the same PAW files. A threshold shift is the vacuum step of a blank, which is the same stack with a layer of HfO₂, less this stack's.", "check_against_measurements": "This method missed its check: for six elements, differences between mean shifts were 0.32 V off, where 0.25 was allowed and predicting no change gives 0.44. That supports a large change's direction, and not its size. The other quantities are unchecked. Measured with Sc alone, in other stacks: −0.05 V for a whole film of its oxide, with fixed charge taken out (Adachi et al., ECS Transactions 11(4), 157, 2007).", "limits": "There is no silicon channel, gate metal or fixed charge, and the layer was put at the interface by hand. The potentials have no explicit long-range electrostatics. PET-MAD's energies favour large dipoles more than r²SCAN's do, so it probably exaggerates differences between layers. The slab's free faces can set its gap. The melt's height is fixed by an assumed volume for each oxide, which the added thickness mostly repeats.", "note": "This is one small glass. Its step scatters from glass to glass by 0.6 to 1.2 V, depending on the layer, so only the mean of many is a prediction. A state's shares are as the DFT code divides it among the atoms, and another division would give other shares.", "zero_of_the_shifts": "The blank only adds HfO₂ to HfO₂, which should shift nothing, yet its vacuum step lies 0.26 ± 0.05 V from that of the stack with no layer, for an unknown cause. So the zero of these shifts is unsure by about that much, and those from the blank were mostly more negative than the measured ones.", "threshold_shift_of_all_cells_V": {"mean": -0.344, "standard_error": 0.061, "cells": 128, "mean_from_the_stack_with_no_layer": -0.079}, "r2SCAN": {"vacuum_step_hafnia_less_silica_eV": -1.736, "slab_gap_eV": 4.209, "highest_filled_state_shares": {"Si": 0.03, "O": 0.96, "Hf": 0.0, "La": 0.01, "Sc": 0.01}, "lowest_empty_state_shares": {"Si": 0.01, "O": 0.41, "Hf": 0.56, "La": 0.0, "Sc": 0.02}, "threshold_shift_V": 0.12, "largest_force_left_eV_per_angstrom": 0.106, "dopants": {"La": {"effective_coordination_number": 6.0, "oxygen_bond_angstrom": 2.509, "share_of_its_oxygens_on_Si": 0.46, "share_of_its_oxygens_on_Hf": 0.54}, "Sc": {"effective_coordination_number": 4.55, "oxygen_bond_angstrom": 2.064, "share_of_its_oxygens_on_Si": 0.43, "share_of_its_oxygens_on_Hf": 0.61}}, "Si_O_Si_bridges": 40, "oxygens_on_one_Si": 16, "O_O_bonds": 0}, "structure_from_the_learned_potentials": {"cell_angstrom": [10.5, 10.5, 29.0], "elements": "Si O Si O O O O O O Si O O O O Si Si O Si O Si O O O O Si O Si Si O O Si O O Si Si Si O O O Si O Si O O O Si Si Si Si O O O O O O O O O O O Si Si O O Si O O Si O O O O Hf O O O O O O O O O O O Hf Hf Hf O Hf O O O O O Hf Hf O O Hf O Hf O O O Hf O O O O Hf Hf O O Hf O O O O Hf Hf O O Hf Hf O O Hf O O Hf O O O Hf Hf O O O Hf O Hf O Hf O La O O O O Sc Sc O La Sc O O Sc O Sc O O O Sc O", "tags": "11101010110010101110000110000110000010011010110111100110111000100001110011112122211211121222111221212222121122212221211121121112211112211221222211111111111111111111", "positions_angstrom": [[9.405, 6.709, 19.548], [10.396, 0.834, 10.374], [3.272, 9.761, 11.757], [9.895, 1.526, 6.244], [6.338, 1.476, 14.804], [2.95, 8.216, 5.522], [5.37, 6.724, 12.023], [3.954, 6.67, 8.947], [8.55, 1.612, 12.096], [0.918, 0.979, 11.698], [7.539, 0.433, 5.476], [5.524, 9.154, 5.447], [1.061, 7.242, 12.102], [8.316, 4.594, 7.888], [6.405, 7.755, 11.334], [4.426, 3.384, 8.77], [0.517, 4.041, 13.509], [7.268, 4.218, 9.063], [1.777, 2.104, 10.801], [0.412, 2.685, 6.787], [1.203, 8.597, 7.433], [1.874, 0.763, 8.411], [1.94, 2.366, 6.371], [7.319, 5.346, 10.189], [8.345, 5.685, 11.405], [10.326, 4.081, 6.222], [7.068, 9.426, 5.917], [8.041, 10.284, 8.517], [0.317, 2.795, 8.416], [5.996, 8.086, 9.78], [1.038, 4.341, 14.974], [9.375, 7.399, 7.468], [2.1, 6.208, 7.016], [9.219, 7.242, 5.85], [4.06, 9.236, 6.177], [2.875, 1.327, 7.222], [1.095, 2.943, 15.944], [3.12, 4.274, 8.442], [8.546, 5.795, 5.525], [7.585, 1.536, 10.802], [6.29, 9.042, 12.321], [1.636, 7.568, 6.244], [7.723, 0.056, 10.071], [5.764, 4.244, 8.417], [7.636, 2.851, 9.879], [4.728, 2.127, 11.684], [8.265, 1.59, 6.353], [4.48, 8.187, 9.187], [0.54, 6.761, 10.656], [4.428, 2.832, 10.276], [6.162, 1.392, 11.543], [0.289, 7.352, 5.317], [3.415, 0.221, 6.178], [9.86, 5.662, 10.85], [3.68, 9.07, 10.352], [9.588, 9.929, 8.181], [7.947, 7.26, 11.636], [3.887, 0.75, 12.159], [3.53, 8.918, 13.144], [7.849, 1.303, 7.931], [10.303, 8.498, 8.231], [2.657, 5.803, 8.491], [1.579, 5.996, 9.665], [7.112, 9.356, 7.549], [8.732, 4.411, 6.344], [4.313, 8.902, 7.728], [8.168, 8.371, 5.316], [0.95, 1.677, 9.412], [1.667, 10.036, 11.814], [0.005, 8.04, 9.765], [4.19, 2.051, 7.867], [7.878, 3.098, 5.851], [2.585, 9.357, 17.086], [9.055, 1.881, 14.945], [2.246, 5.601, 17.812], [2.105, 10.286, 15.151], [0.719, 4.275, 23.683], [3.41, 3.094, 18.718], [4.22, 4.275, 23.683], [0.72, 9.524, 23.684], [9.472, 1.866, 21.674], [4.192, 0.635, 20.022], [5.861, 9.221, 14.781], [7.72, 9.523, 23.683], [0.414, 0.959, 15.296], [4.034, 2.09, 17.122], [5.971, 7.08, 19.524], [4.222, 9.524, 23.683], [2.419, 6.677, 19.478], [5.971, 9.841, 21.864], [5.969, 1.868, 21.674], [9.472, 9.84, 21.863], [5.666, 6.568, 17.591], [9.825, 9.698, 14.902], [10.5, 4.204, 17.657], [2.47, 8.373, 23.254], [4.217, 7.083, 23.621], [0.733, 0.462, 20.038], [9.471, 3.124, 23.256], [7.885, 0.696, 19.939], [4.221, 5.708, 22.153], [7.723, 4.274, 23.684], [7.723, 7.082, 23.624], [4.222, 1.834, 23.631], [9.403, 8.989, 16.976], [2.47, 4.593, 21.865], [4.278, 6.064, 20.009], [3.42, 7.849, 15.819], [9.472, 4.588, 21.861], [5.971, 3.123, 23.257], [9.472, 8.373, 23.255], [0.815, 8.411, 16.696], [0.721, 7.082, 23.628], [4.222, 0.462, 22.158], [2.465, 7.119, 21.67], [4.482, 4.001, 16.431], [0.722, 1.833, 23.629], [5.444, 6.05, 14.98], [7.597, 2.005, 16.38], [3.698, 5.839, 16.365], [2.472, 1.871, 21.676], [9.387, 8.179, 18.863], [9.708, 1.385, 19.176], [2.471, 3.125, 23.258], [2.436, 0.83, 17.77], [7.599, 10.347, 16.939], [2.363, 1.746, 19.597], [5.972, 4.591, 21.866], [5.972, 7.117, 21.672], [6.023, 0.465, 19.286], [10.155, 0.448, 17.351], [0.485, 6.204, 20.021], [7.894, 7.715, 16.298], [7.722, 0.458, 22.156], [0.72, 5.71, 22.154], [4.499, 10.309, 16.734], [9.337, 5.611, 18.293], [7.721, 1.832, 23.626], [0.722, 0.461, 22.157], [5.969, 1.85, 17.843], [7.723, 5.708, 22.154], [9.474, 7.116, 21.672], [5.971, 8.374, 23.254], [2.472, 9.845, 21.867], [7.71, 10.33, 13.633], [7.788, 6.321, 20.022], [7.143, 3.88, 15.784], [8.21, 4.657, 12.639], [4.721, 3.232, 12.815], [5.332, 3.376, 14.631], [5.088, 7.652, 13.693], [0.636, 2.911, 19.167], [1.338, 8.034, 14.181], [4.246, 0.121, 14.655], [8.977, 2.816, 17.769], [10.418, 5.14, 15.867], [6.175, 8.928, 16.707], [3.822, 1.968, 15.123], [7.011, 5.85, 16.199], [2.947, 8.364, 18.772], [2.364, 5.315, 14.956], [0.459, 1.359, 13.195], [9.32, 3.132, 13.236], [6.032, 8.98, 18.919]]}, "structure_after_r2SCAN": {"cell_angstrom": [10.5, 10.5, 29.0], "elements": "Si O Si O O O O O O Si O O O O Si Si O Si O Si O O O O Si O Si Si O O Si O O Si Si Si O O O Si O Si O O O Si Si Si Si O O O O O O O O O O O Si Si O O Si O O Si O O O O Hf O O O O O O O O O O O Hf Hf Hf O Hf O O O O O Hf Hf O O Hf O Hf O O O Hf O O O O Hf Hf O O Hf O O O O Hf Hf O O Hf Hf O O Hf O O Hf O O O Hf Hf O O O Hf O Hf O Hf O La O O O O Sc Sc O La Sc O O Sc O Sc O O O Sc O", "tags": "11101010110010101110000110000110000010011010110111100110111000100001110011112122211211121222111221212222121122212221211121121112211112211221222211111111111111111111", "positions_angstrom": [[8.862, 6.893, 19.086], [10.345, 0.922, 10.363], [3.13, 9.772, 11.671], [9.895, 1.526, 6.244], [6.246, 1.854, 14.667], [2.95, 8.216, 5.522], [5.356, 6.787, 11.921], [3.954, 6.67, 8.947], [8.499, 1.642, 12.082], [0.846, 1.091, 11.7], [7.539, 0.433, 5.476], [5.524, 9.154, 5.447], [0.98, 7.271, 12.077], [8.316, 4.594, 7.888], [6.434, 7.802, 11.283], [4.426, 3.384, 8.77], [0.415, 4.242, 13.428], [7.259, 4.222, 9.05], [1.776, 2.136, 10.782], [0.412, 2.685, 6.787], [1.203, 8.597, 7.433], [1.874, 0.763, 8.411], [1.94, 2.366, 6.371], [7.297, 5.377, 10.143], [8.32, 5.717, 11.351], [10.326, 4.081, 6.222], [7.068, 9.426, 5.917], [8.041, 10.284, 8.517], [0.317, 2.795, 8.416], [5.977, 8.176, 9.757], [0.877, 4.686, 14.868], [9.375, 7.399, 7.468], [2.1, 6.208, 7.016], [9.219, 7.242, 5.85], [4.06, 9.236, 6.177], [2.875, 1.327, 7.222], [0.89, 3.377, 15.945], [3.12, 4.274, 8.442], [8.546, 5.795, 5.525], [7.539, 1.534, 10.792], [6.328, 9.045, 12.33], [1.636, 7.568, 6.244], [7.686, 0.062, 10.063], [5.764, 4.244, 8.417], [7.582, 2.855, 9.88], [4.684, 2.114, 11.651], [8.265, 1.59, 6.353], [4.457, 8.194, 9.176], [0.509, 6.75, 10.63], [4.419, 2.768, 10.231], [6.12, 1.368, 11.565], [0.289, 7.352, 5.317], [3.415, 0.221, 6.178], [9.839, 5.637, 10.811], [3.591, 9.093, 10.29], [9.588, 9.929, 8.181], [7.969, 7.3, 11.552], [3.814, 0.74, 12.131], [3.349, 8.898, 13.027], [7.849, 1.303, 7.931], [10.303, 8.498, 8.231], [2.657, 5.803, 8.491], [1.582, 6.008, 9.666], [7.112, 9.356, 7.549], [8.732, 4.411, 6.344], [4.313, 8.902, 7.728], [8.168, 8.371, 5.316], [0.951, 1.688, 9.403], [1.546, 10.112, 11.785], [-0.018, 8.04, 9.76], [4.19, 2.051, 7.867], [7.878, 3.098, 5.851], [2.386, 9.594, 16.995], [8.995, 2.14, 14.893], [1.937, 5.837, 17.553], [1.934, 10.392, 15.0], [0.267, 4.471, 23.348], [3.064, 3.328, 18.455], [3.769, 4.472, 23.348], [0.268, 9.721, 23.349], [9.02, 2.062, 21.339], [3.764, 0.844, 19.657], [5.48, 9.555, 14.626], [7.268, 9.72, 23.348], [0.317, 1.222, 15.386], [3.786, 2.378, 16.883], [5.506, 7.292, 19.253], [3.77, 9.72, 23.348], [1.995, 6.936, 19.178], [5.519, 10.038, 21.529], [5.517, 2.064, 21.339], [9.02, 10.037, 21.528], [5.445, 6.744, 17.345], [9.688, 9.97, 14.858], [10.294, 4.672, 17.531], [2.018, 8.57, 22.919], [3.765, 7.28, 23.286], [0.3, 0.73, 19.729], [9.02, 3.32, 22.921], [7.427, 0.942, 19.612], [3.769, 5.905, 21.818], [7.271, 4.471, 23.349], [7.271, 7.279, 23.289], [3.77, 2.03, 23.295], [9.085, 9.347, 16.803], [2.018, 4.789, 21.53], [3.81, 6.231, 19.694], [3.289, 8.127, 15.825], [9.02, 4.784, 21.526], [5.519, 3.32, 22.922], [9.02, 8.569, 22.92], [0.573, 8.767, 16.786], [0.269, 7.278, 23.292], [3.77, 0.658, 21.823], [2.013, 7.316, 21.335], [4.275, 4.221, 16.191], [0.27, 2.03, 23.294], [5.275, 6.255, 14.84], [7.44, 2.327, 16.265], [3.591, 6.081, 16.185], [2.021, 2.068, 21.34], [8.902, 8.42, 18.619], [9.266, 1.808, 19.058], [2.019, 3.322, 22.923], [1.947, 1.137, 17.33], [7.266, 10.595, 16.683], [1.943, 1.999, 19.254], [5.52, 4.788, 21.53], [5.52, 7.313, 21.337], [5.59, 0.659, 18.847], [9.705, 0.825, 17.216], [-0.076, 6.244, 19.471], [7.63, 8.065, 15.962], [7.27, 0.655, 21.821], [0.268, 5.907, 21.819], [4.323, 10.645, 16.843], [8.697, 5.95, 17.714], [7.269, 2.029, 23.291], [0.27, 0.657, 21.822], [5.737, 2.23, 17.601], [7.271, 5.904, 21.819], [9.022, 7.313, 21.337], [5.519, 8.57, 22.918], [2.02, 10.041, 21.531], [7.514, 10.558, 13.693], [7.334, 6.463, 19.691], [7.022, 4.182, 15.607], [8.12, 4.726, 12.598], [4.612, 3.288, 12.693], [5.262, 3.68, 14.448], [5.012, 7.803, 13.533], [0.318, 3.264, 19.026], [1.16, 8.151, 14.102], [3.885, 0.32, 14.424], [8.713, 3.248, 17.667], [10.263, 5.573, 15.682], [5.866, 9.114, 16.492], [3.573, 2.153, 14.913], [7.012, 6.102, 16.134], [2.812, 8.573, 18.663], [2.193, 5.688, 14.782], [0.424, 1.544, 13.18], [9.282, 3.22, 13.152], [5.748, 9.139, 18.662]]}, "run_times": ["melt and quench of 2 cells with the learned potential PET-MAD, 64 runs (164 atoms): 1,986 to 5,424 s each on 4 vCPUs (AMD EPYC, Intel Xeon).", "r²SCAN relaxation, 128 runs (164 atoms): 110 to 802 s each on 16 vCPUs (AMD EPYC, Intel Xeon).", "HSE06 single point, 4 runs (164 atoms): 373 to 626 s each on 16 vCPUs (AMD EPYC, Intel Xeon)."]}